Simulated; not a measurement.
{"formula": "Rb3Na3CaBr8", "space_group": "R-3m", "property": "relaxed structure and formation energy", "method": {"name": "r²SCAN+rVV10", "program": "dft"}, "notes": ["A learned potential took the relaxation's first steps, and DFT finished it. No distortion of lower symmetry was looked for, except any that an order of spins or orbitals brings, so the crystal may be unstable against one.", "The hull is built from a list of measured and predicted phases of these elements, in the same method. Most of those were relaxed by a learned potential and then loosely by DFT, which in a few left the potential's cell as it was.", "A label such as Br1 counts that element's sites, in the structure's order.", "The formation energy is relative to bcc Rb, bcc Na, fcc Ca and solid Br₂.", "Our list of phases has no other structure of this formula, so none was compared.", "The gap of a halide in r²SCAN+rVV10 is typically 25 to 35% too narrow, by our tests."], "structure": {"cell": {"a": 8.656, "c": 23.414}, "sites": [["Rb", "9d", 0.5, 0, 0.5], ["Na", "9e", 0.5, 0, 0], ["Ca", "3a", 0, 0, 0], ["Br", "6c", 0, 0, 0.2636], ["Br", "18h", 0.1618, 0.8382, 0.0683]], "relaxed_in": "r²SCAN+rVV10", "before_relaxation": {"source": "a calculated one from the Alexandria database", "space_group": "R-3m", "cell": {"a": 8.885, "c": 23.858}, "sites": [["Rb", "9d", 0.5, 0, 0.5], ["Na", "9e", 0.5, 0, 0], ["Ca", "3a", 0, 0, 0], ["Br", "6c", 0, 0, 0.2628], ["Br", "18h", 0.1592, 0.8408, 0.0679]]}}, "values": {"formation_energy_eV_per_atom": -1.958, "energy_above_hull_meV_per_atom": 35, "cohesive_energy_eV_per_atom": 3.29, "band_gap_eV": 4.89, "gap_is_direct": true, "least_direct_gap_eV": 4.89, "density_g_per_cm3": 3.29, "volume_Å3_per_atom": 33.76, "magnetic_order": "none", "dimensions_of_bonding": 3, "is_polar": false, "nearest_neighbours_Å": {"Ca–Br": 2.91, "Na–Br": 2.99, "Rb–Br": 3.37}, "neighbours": {"Rb": "6 Br (4 at 3.37 and 2 at 3.38 Å) [RbBr₆ octahedron, angles 77 to 103°]", "Na": "6 Br (2 at 2.99 and 4 at 3.00 Å) [NaBr₆ octahedron, angles 84 to 96°]", "Ca": "6 Br at 2.91 Å [CaBr₆ octahedron]", "Br1": "3 Na at 2.99 Å and 3 Rb at 3.38 Å", "Br2": "1 Ca at 2.91 Å, 2 Na at 3.00 Å and 2 Rb at 3.37 Å"}, "lowest_mixture_of_other_formulas": [{"formula": "Rb4CaBr6", "space_group": "R-3c", "share_of_atoms": 0.489, "formation_energy_eV_per_atom": -2.101, "structure_is_from": "Alexandria"}, {"formula": "NaBr", "space_group": "Fm-3m", "share_of_atoms": 0.4, "formation_energy_eV_per_atom": -1.8, "structure_is_from": "the Materials Project"}, {"formula": "RbCaBr3", "space_group": "Cmcm", "share_of_atoms": 0.111, "formation_energy_eV_per_atom": -2.219, "structure_is_by_analogy": true}], "energy_above_that_mixture_meV_per_atom": 35}, "notes_on_the_results": {"notes": ["Through its 6 Br, Na shares edges with 4 Na and 2 Ca. Through its 6 Br, Ca shares edges with 6 Na. That count leaves out Rb.", "No moments survive from a start with parallel spins.", "The band gap is direct, at Γ."], "on_the_method": {"known_error": "On compounds with a large volume per atom in our tests, it missed measured formation enthalpies by 0.06 eV per atom and volumes by 1.7% on average. Its competing phases and elements may have used any of our builds. Put on one zero, their energies agreed within 0.13 meV per atom in nine of ten, but about one magnetic run in fifty ended in another state."}}, "run_times": {"relaxation_and_ground_state": ["The learned potential PET-MAD, first guess at the structure, which DFT may not use (15 atoms): 14 s on 4 vCPUs (Intel Xeon).", "r²SCAN+rVV10 single point (15 atoms, 25 k-points, spin-polarised): 17 s on 4 vCPUs (Intel Xeon).", "r²SCAN+rVV10 single point (15 atoms, 108 k-points): 6 s on 16 vCPUs (Intel Xeon).", "r²SCAN+rVV10 relaxation (15 atoms, 25 k-points, 4 steps): 13 s on 16 vCPUs (Intel Xeon).", "r²SCAN+rVV10 single point with band energies (15 atoms, 25 k-points, bands at 35 k-points): 15 s on 16 vCPUs (Intel Xeon).", "r²SCAN+rVV10 single point with band energies (15 atoms, 25 k-points, bands at 3 k-points): 12 s on 4 vCPUs (Intel Xeon).", "Together these used 12 vCPU-minutes."]}}